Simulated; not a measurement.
{"formula": "Pt5Cu2Si", "space_group": "Pbam", "property": "relaxed structure and formation energy", "method": {"name": "r²SCAN", "program": "our DFT code", "known_error": "On alloys and other crystals with few anions or none in our tests, it missed measured formation enthalpies by 0.05 eV per atom and volumes by 1.5% on average. Its competing phases and elements may have used any of our builds. Put on one zero, their energies agreed within 0.13 meV per atom in nine of ten, but about one magnetic run in fifty ended in another state."}, "notes": ["A learned potential took the relaxation's first steps, and DFT finished it. No distortion of lower symmetry was looked for, except any that an order of spins or orbitals brings, so the crystal may be unstable against one.", "The values with spin–orbit coupling rest on a further run, with no atom moved. All the others leave it out. In our tests on six compounds, our DFT code and VASP differed by 0.01 eV per atom on average in the coupling's effect on the formation energy.", "The hull is built from a list of measured and predicted phases of these elements, in the same method. Most of those were relaxed by a learned potential and then loosely by DFT, which in a few left the potential's cell as it was.", "In our tests the cohesive energies of 22 transition metals missed by 0.4 eV per atom on average, and a compound carries its elements' errors in proportion.", "The states at the Fermi level are averaged over about 0.1 eV.", "A label such as Pt1 counts that element's sites, in the structure's order.", "The formation energy is relative to fcc Pt, fcc Cu and diamond Si.", "Our list of phases has no other structure of this formula, so none was compared."], "values": {"formation_energy_eV_per_atom": -0.366, "energy_above_hull_meV_per_atom": 34, "cohesive_energy_eV_per_atom": 5.47, "band_gap_eV": 0.0, "states_at_fermi_level_per_eV_per_atom": 0.56, "unenhanced_sommerfeld_coefficient_mJ_per_K2_per_mol_of_atoms": 1.31, "density_g_per_cm3": 16.8, "volume_Å3_per_atom": 13.97, "magnetic_order": "none", "formation_energy_with_spin_orbit_eV_per_atom": -0.34, "band_gap_with_spin_orbit_eV": 0.0, "states_at_fermi_level_with_spin_orbit_per_eV_per_atom": 0.55, "dimensions_of_bonding": 3, "is_polar": false, "nearest_neighbours_Å": {"Pt–Si": 2.43, "Pt–Cu": 2.6}, "neighbours": {"Pt1": "4 Cu at 2.65 Å, 2 Si at 2.68 Å and 6 Pt (2 at 2.82 and 4 at 2.83 Å) [cuboctahedron]", "Pt2": "1 Si at 2.43 Å, 4 Cu (2 at 2.60 and 2 at 2.74 Å) and 7 Pt at 2.71 to 2.94 Å", "Pt3": "2 Si at 2.48 Å, 4 Cu (1 at 2.62, 2 at 2.65 and 1 at 2.81 Å) and 7 Pt at 2.81 to 2.94 Å", "Cu": "10 Pt at 2.60 to 2.81 Å", "Si": "8 Pt (2 at 2.43, 4 at 2.48 and 2 at 2.68 Å)"}, "shortest_distances_of_other_pairs_Å": {"Cu–Si": 3.07, "Cu–Cu": 3.44}, "lowest_mixture_of_other_formulas": [{"formula": "PtCu", "space_group": "R-3m", "share_of_atoms": 0.438, "formation_energy_eV_per_atom": -0.184, "structure_is_from": "the Materials Project"}, {"formula": "Pt5Si2", "space_group": "I4/m", "share_of_atoms": 0.438, "formation_energy_eV_per_atom": -0.69, "structure_is_from": "our own calculations"}, {"formula": "Pt3Cu", "space_group": "Cmmm", "share_of_atoms": 0.125, "formation_energy_eV_per_atom": -0.141, "structure_is_from": "Alexandria"}], "energy_above_that_mixture_meV_per_atom": 34}, "structure": {"cell": {"a": 5.361, "b": 10.35, "c": 4.029}, "sites": [["Pt", "2a", 0, 0, 0], ["Pt", "4g", 0.0807, 0.2692, 0], ["Pt", "4h", 0.1845, 0.6013, 0.5], ["Cu", "4h", 0.1663, 0.8576, 0.5], ["Si", "2c", 0, 0.5, 0]], "relaxed_in": "r²SCAN", "before_relaxation": {"source": "a calculated one from the Alexandria database", "space_group": "Pbam", "cell": {"a": 5.442, "b": 10.397, "c": 4.066}, "sites": [["Pt", "2a", 0, 0, 0], ["Pt", "4g", 0.0821, 0.2686, 0], ["Pt", "4h", 0.1846, 0.6014, 0.5], ["Cu", "4h", 0.1661, 0.8577, 0.5], ["Si", "2c", 0, 0.5, 0]]}}, "notes_on_the_results": {"notes": ["The relaxed crystal is itself among the listed phases, one from Alexandria.", "No lower state came from starting with parallel spins."]}, "run_times": {"relaxation_and_ground_state": ["The learned potential PET-MAD, first guess at the structure, which DFT may not use (16 atoms): 11 s on 4 vCPUs (AMD EPYC).", "Our DFT code, r²SCAN single point, 2 runs (16 atoms): 18 s (168 k-points, light settings) and 19 s (48 k-points, spin-polarised) on 4 vCPUs (AMD EPYC).", "Our DFT code, r²SCAN single point, 3 runs (16 atoms): from 9 s (400 k-points) to 21 s (168 k-points, spin-polarised, light settings) on 16 vCPUs, summing to 42 s.", "Our DFT code, r²SCAN relaxation (16 atoms, 180 k-points, 5 steps): 14 s on 16 vCPUs (Intel Xeon).", "Our DFT code, r²SCAN single point with band energies (16 atoms, 210 k-points, bands at 197 k-points): 45 s on 16 vCPUs (Intel Xeon).", "Our DFT code, r²SCAN single point with density of states (16 atoms, 108 k-points, 864-point k-mesh for the density of states): 20 s on 16 vCPUs (AMD EPYC).", "Our DFT code, r²SCAN+SOC single point with density of states (16 atoms, 108 k-points, 864-point k-mesh for the density of states): 54 s on 16 vCPUs (AMD EPYC).", "Together these used 50 vCPU-minutes."]}}